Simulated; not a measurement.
{"material": "Al₀.₅Ga₀.₅N/In₀.₀₆₂₅Al₀.₉₃₇₅N on AlN(0001)", "family": "junctions of wurtzite nitrides and oxides", "design": {"substrate": "AlN", "face": "0001", "first": "Al0.5Ga0.5N", "second": "In0.0625Al0.9375N"}, "junction": "Al₀.₅Ga₀.₅N/In₀.₀₆₂₅Al₀.₉₃₇₅N on AlN(0001)", "substrate": "AlN", "face": "0001", "method": "VASP. Each layer is strained to the substrate's lattice and relaxed in r²SCAN+rVV10. Its band edges are HSE06's, plus the shift that spin–orbit coupling gives the valence edge in r²SCAN. A superlattice of the two, relaxed in r²SCAN, lines them up. An alloy's conduction edge is the centre of its lowest unfolded valley.", "check_against_measurements": {"summary": "Against ten measured wurtzite junctions, all with GaN or ZnO as one side, changes in the barrier for holes were worse than predicting none. That comes from ScAlN on GaN, which missed a second-hand value (Jin et al., 2020, as quoted by Lonergan et al., 2026) by 0.79 eV. Our DFT code gives the same barrier within 0.01, and the cause is unchecked. Scandium was left out of these rules after that was seen. The other nine missed by 0.07 on average, where their measured barriers average only 0.11 and none is over 0.25, so they miss the bar too. Of four barriers for electrons, two came out at about half the measured value, and one at over twice it. Larger barriers are unchecked, and the gaps weren't scored.", "properties": {"barrier for electrons": {"bar": "missed, with only four measured junctions against the six needed, which were 0.18 eV off on barriers that average 0.33", "least_change_taken_as_resolved": "0.35 eV"}, "barrier for holes": {"bar": "missed, with an error in a change of 0.25 eV, or 0.09 without one junction with scandium, where predicting no change has 0.17 and the bar is half of that", "least_change_taken_as_resolved": "0.35 eV"}}, "failed": {"barrier for holes, counting one junction with scandium, which was then left out of the family": "an error in a change of 0.25 eV, against a bar of 0.09 and 0.17 for predicting no change"}}, "limits": "The atoms are at rest and the interfaces abrupt. Each layer is taken as coherent and uniform, whether or not it could be grown so. This method's gaps are mostly too small, by up to about 0.3 eV in cubic III–V compounds, 0.5 in cubic II–VI ones and 0.9 in ZnO, so it can close a narrow gap that is really open. On this polar face the layers' polarisation gives them fields. The barriers are the steps at the interfaces, without those. An alloy's small cell can split its top valence bands without any strain, which lifts its valence edge. The small cell also mixes the valleys, so the conduction edge can lie 0.3 eV above the cell's lowest level, and is then uncertain by about 0.1. The line-up is the mean over two cuts of the alloy's cell, of which the first is shown.", "definition": "A barrier is the step in energy that a carrier meets in passing from the first layer into the second, as the mean of the superlattice's two interfaces. For electrons it is the second layer's conduction edge less the first's, and for holes the first layer's valence edge less the second's.", "barriers_eV": {"HSE06": {"electrons": 0.35, "holes": 0.271}, "HSE06 with spin–orbit coupling": {"electrons": 0.35, "holes": 0.257}}, "alignment_as_calculated": "of type I, with both carriers in the first layer, though its smaller barrier is near enough to zero for the method's error to change the type", "fields_along_0001_in_the_superlattices_layers_MV_per_cm": [-2.1, 1.7], "first_layer": {"material": "Al0.5Ga0.5N", "cell": "one special quasirandom structure of 32 atoms", "unstrained_a_by_Vegards_law_A": 3.142, "mean_strain_in_plane_percent": -1.27, "strain_along_growth_axis_percent": 0.79, "mean_tensile_stress_in_plane_GPa": -6.0, "mean_bond_lengths_A": {"Al–N": 1.881, "Ga–N": 1.932}, "band_gap_eV": {"HSE06": 4.369, "HSE06 with spin–orbit coupling": 4.367}, "HSE06_valleys_above_conduction_edge_eV": {"Γ": [0.0], "U": [1.34, 1.36, 1.35], "K": [1.73], "M": [2.31, 2.36, 2.34]}, "r2SCAN_splitting_of_top_two_valence_bands_by_strain_and_the_cells_low_symmetry_eV": 0.024, "structure_before_relaxing": {"cell_A": [[6.204, 0.0, 0.0], [-3.102, 5.373, 0.0], [0.0, 0.0, 10.23]], "symbols": ["Al", "N", "Al", "N", "Ga", "N", "Ga", "N", "Al", "N", "Al", "N", "Ga", "N", "Ga", "N", "Al", "N", "Ga", "N", "Al", "N", "Ga", "N", "Ga", "N", "Al", "N", "Ga", "N", "Al", "N"], "positions_A": [[-0.0, 1.791, 1.279], [-0.0, 1.791, 3.197], [1.551, 0.895, 3.836], [1.551, 0.895, 0.639], [-0.0, 1.791, 6.394], [-0.0, 1.791, 8.312], [1.551, 0.895, 8.952], [1.551, 0.895, 5.755], [-1.551, 4.477, 1.279], [-1.551, 4.477, 3.197], [-0.0, 3.582, 3.836], [-0.0, 3.582, 0.639], [-1.551, 4.477, 6.394], [-1.551, 4.477, 8.312], [-0.0, 3.582, 8.952], [-0.0, 3.582, 5.755], [3.102, 1.791, 1.279], [3.102, 1.791, 3.197], [4.653, 0.895, 3.836], [4.653, 0.895, 0.639], [3.102, 1.791, 6.394], [3.102, 1.791, 8.312], [4.653, 0.895, 8.952], [4.653, 0.895, 5.755], [1.551, 4.477, 1.279], [1.551, 4.477, 3.197], [3.102, 3.582, 3.836], [3.102, 3.582, 0.639], [1.551, 4.477, 6.394], [1.551, 4.477, 8.312], [3.102, 3.582, 8.952], [3.102, 3.582, 5.755]]}, "structure_after_relaxing": {"cell_A": [[6.204, 0.0, 0.0], [-3.102, 5.373, 0.0], [0.0, 0.0, 10.232]], "symbols": ["Al", "N", "Al", "N", "Ga", "N", "Ga", "N", "Al", "N", "Al", "N", "Ga", "N", "Ga", "N", "Al", "N", "Ga", "N", "Al", "N", "Ga", "N", "Ga", "N", "Al", "N", "Ga", "N", "Al", "N"], "positions_A": [[0.003, 1.789, 1.298], [0.032, 1.808, 3.186], [1.555, 0.896, 3.806], [1.553, 0.894, 0.707], [0.01, 1.792, 6.377], [0.005, 1.792, 8.314], [1.558, 0.897, 8.981], [1.589, 0.913, 5.702], [-1.559, 4.475, 1.295], [-1.557, 4.477, 3.196], [-0.007, 3.581, 3.807], [-0.036, 3.563, 0.695], [-1.553, 4.479, 6.377], [-1.585, 4.462, 8.326], [-0.005, 3.584, 8.981], [-0.002, 3.583, 5.691], [3.099, 1.798, 1.286], [3.068, 1.815, 3.171], [4.648, 0.903, 3.831], [4.652, 0.936, 0.687], [3.093, 1.796, 6.38], [3.095, 1.831, 8.276], [4.644, 0.903, 8.963], [4.618, 0.915, 5.775], [1.561, 4.472, 1.291], [1.556, 4.44, 3.235], [3.109, 3.576, 3.823], [3.141, 3.559, 0.623], [1.554, 4.467, 6.387], [1.583, 4.456, 8.342], [3.106, 3.574, 8.96], [3.105, 3.54, 5.709]]}}, "second_layer": {"material": "In0.0625Al0.9375N", "cell": "one special quasirandom structure of 32 atoms", "unstrained_a_by_Vegards_law_A": 3.129, "mean_strain_in_plane_percent": -0.86, "strain_along_growth_axis_percent": 0.61, "mean_tensile_stress_in_plane_GPa": -4.1, "mean_bond_lengths_A": {"Al–N": 1.887, "In–N": 2.075}, "band_gap_eV": {"HSE06": 4.989, "HSE06 with spin–orbit coupling": 4.974}, "HSE06_valleys_above_conduction_edge_eV": {"Γ": [0.0], "U": [0.98, 0.98, 0.98], "K": [1.11], "M": [1.83, 1.83, 1.83]}, "r2SCAN_splitting_of_top_two_valence_bands_by_strain_and_the_cells_low_symmetry_eV": 0.031, "structure_before_relaxing": {"cell_A": [[6.204, 0.0, 0.0], [-3.102, 5.373, 0.0], [0.0, 0.0, 10.086]], "symbols": ["In", "N", "Al", "N", "Al", "N", "Al", "N", "Al", "N", "Al", "N", "Al", "N", "Al", "N", "Al", "N", "Al", "N", "Al", "N", "Al", "N", "Al", "N", "Al", "N", "Al", "N", "Al", "N"], "positions_A": [[-0.0, 1.791, 1.261], [-0.0, 1.791, 3.152], [1.551, 0.895, 3.782], [1.551, 0.895, 0.63], [-0.0, 1.791, 6.304], [-0.0, 1.791, 8.195], [1.551, 0.895, 8.826], [1.551, 0.895, 5.674], [-1.551, 4.477, 1.261], [-1.551, 4.477, 3.152], [-0.0, 3.582, 3.782], [-0.0, 3.582, 0.63], [-1.551, 4.477, 6.304], [-1.551, 4.477, 8.195], [-0.0, 3.582, 8.826], [-0.0, 3.582, 5.674], [3.102, 1.791, 1.261], [3.102, 1.791, 3.152], [4.653, 0.895, 3.782], [4.653, 0.895, 0.63], [3.102, 1.791, 6.304], [3.102, 1.791, 8.195], [4.653, 0.895, 8.826], [4.653, 0.895, 5.674], [1.551, 4.477, 1.261], [1.551, 4.477, 3.152], [3.102, 3.582, 3.782], [3.102, 3.582, 0.63], [1.551, 4.477, 6.304], [1.551, 4.477, 8.195], [3.102, 3.582, 8.826], [3.102, 3.582, 5.674]]}, "structure_after_relaxing": {"cell_A": [[6.204, 0.0, 0.0], [-3.102, 5.373, 0.0], [0.0, 0.0, 10.095]], "symbols": ["In", "N", "Al", "N", "Al", "N", "Al", "N", "Al", "N", "Al", "N", "Al", "N", "Al", "N", "Al", "N", "Al", "N", "Al", "N", "Al", "N", "Al", "N", "Al", "N", "Al", "N", "Al", "N"], "positions_A": [[-0.0, 1.791, 1.289], [-0.0, 1.791, 3.398], [1.572, 0.883, 3.831], [1.671, 0.826, 0.558], [0.0, 1.791, 6.292], [-0.0, 1.791, 8.209], [1.566, 0.887, 8.778], [1.564, 0.888, 5.72], [-1.54, 4.483, 1.237], [-1.545, 4.481, 3.16], [0.0, 3.606, 3.831], [0.0, 3.721, 0.558], [-1.559, 4.473, 6.305], [-1.564, 4.47, 8.189], [0.0, 3.599, 8.778], [-0.0, 3.597, 5.72], [3.102, 1.779, 1.237], [3.102, 1.784, 3.16], [4.632, 0.883, 3.831], [4.533, 0.826, 0.558], [3.102, 1.801, 6.305], [3.102, 1.806, 8.189], [4.638, 0.887, 8.778], [4.64, 0.888, 5.72], [1.54, 4.483, 1.237], [1.545, 4.481, 3.16], [3.102, 3.582, 3.762], [3.102, 3.582, 0.648], [1.559, 4.473, 6.305], [1.564, 4.47, 8.189], [3.102, 3.582, 8.821], [3.102, 3.582, 5.666]]}}, "superlattice_before_relaxing": {"cell_A": [[6.204, 0.0, 0.0], [-3.102, 5.373, 0.0], [0.0, 0.0, 30.49]], "symbols": ["Al", "N", "Al", "N", "Ga", "N", "Ga", "N", "Al", "N", "Al", "N", "Ga", "N", "Ga", "N", "Al", "N", "Ga", "N", "Al", "N", "Ga", "N", "Ga", "N", "Al", "N", "Ga", "N", "Al", "N", "Al", "N", "Al", "N", "Al", "N", "Al", "N", "Al", "N", "Ga", "N", "Ga", "N", "Al", "N", "In", "N", "Al", "N", "Al", "N", "Al", "N", "Al", "N", "Al", "N", "Al", "N", "Al", "N", "Al", "N", "Al", "N", "Al", "N", "Al", "N", "Al", "N", "Al", "N", "Al", "N", "Al", "N", "In", "N", "Al", "N", "Al", "N", "Al", "N", "Al", "N", "Al", "N", "Al", "N", "Al", "N"], "positions_A": [[0.003, 1.789, 1.298], [0.032, 1.808, 3.186], [1.555, 0.896, 3.806], [1.553, 0.894, 0.707], [0.01, 1.792, 6.377], [0.005, 1.792, 8.314], [1.558, 0.897, 8.981], [1.589, 0.913, 5.702], [-1.559, 4.475, 1.295], [-1.557, 4.477, 3.196], [-0.007, 3.581, 3.807], [-0.036, 3.563, 0.695], [-1.553, 4.479, 6.377], [-1.585, 4.462, 8.326], [-0.005, 3.584, 8.981], [-0.002, 3.583, 5.691], [3.099, 1.798, 1.286], [3.068, 1.815, 3.171], [4.648, 0.903, 3.831], [4.652, 0.936, 0.687], [3.093, 1.796, 6.38], [3.095, 1.831, 8.276], [4.644, 0.903, 8.963], [4.618, 0.915, 5.775], [1.561, 4.472, 1.291], [1.556, 4.44, 3.235], [3.109, 3.576, 3.823], [3.141, 3.559, 0.623], [1.554, 4.467, 6.387], [1.583, 4.456, 8.342], [3.106, 3.574, 8.96], [3.105, 3.54, 5.709], [0.003, 1.789, 11.53], [0.032, 1.808, 13.417], [1.555, 0.896, 14.038], [1.553, 0.894, 10.939], [-1.559, 4.475, 11.527], [-1.557, 4.477, 13.428], [-0.007, 3.581, 14.039], [-0.036, 3.563, 10.927], [3.099, 1.798, 11.518], [3.068, 1.815, 13.403], [4.648, 0.903, 14.063], [4.652, 0.936, 10.919], [1.561, 4.472, 11.523], [1.556, 4.44, 13.467], [3.109, 3.576, 14.055], [3.141, 3.559, 10.854], [-0.0, 1.791, 16.637], [-0.0, 1.791, 18.746], [1.572, 0.883, 19.179], [1.671, 0.826, 15.906], [-0.0, 1.791, 21.64], [-0.0, 1.791, 23.557], [1.566, 0.887, 24.126], [1.564, 0.888, 21.068], [-1.54, 4.483, 16.585], [-1.545, 4.481, 18.508], [-0.0, 3.606, 19.179], [-0.0, 3.721, 15.906], [-1.559, 4.473, 21.653], [-1.564, 4.47, 23.537], [-0.0, 3.599, 24.126], [0.0, 3.597, 21.068], [3.102, 1.779, 16.585], [3.102, 1.784, 18.508], [4.632, 0.883, 19.179], [4.533, 0.826, 15.906], [3.102, 1.801, 21.653], [3.102, 1.806, 23.537], [4.638, 0.887, 24.126], [4.64, 0.888, 21.068], [1.54, 4.483, 16.585], [1.545, 4.481, 18.508], [3.102, 3.582, 19.11], [3.102, 3.582, 15.996], [1.559, 4.473, 21.653], [1.564, 4.47, 23.537], [3.102, 3.582, 24.169], [3.102, 3.582, 21.014], [-0.0, 1.791, 26.732], [-0.0, 1.791, 28.841], [1.572, 0.883, 29.274], [1.671, 0.826, 26.001], [-1.54, 4.483, 26.68], [-1.545, 4.481, 28.603], [-0.0, 3.606, 29.274], [-0.0, 3.721, 26.001], [3.102, 1.779, 26.68], [3.102, 1.784, 28.603], [4.632, 0.883, 29.274], [4.533, 0.826, 26.001], [1.54, 4.483, 26.68], [1.545, 4.481, 28.603], [3.102, 3.582, 29.205], [3.102, 3.582, 26.091]]}, "superlattice_after_relaxing": {"cell_A": [[6.204, 0.0, 0.0], [-3.102, 5.373, 0.0], [0.0, 0.0, 30.49]], "symbols": ["Al", "N", "Al", "N", "Ga", "N", "Ga", "N", "Al", "N", "Al", "N", "Ga", "N", "Ga", "N", "Al", "N", "Ga", "N", "Al", "N", "Ga", "N", "Ga", "N", "Al", "N", "Ga", "N", "Al", "N", "Al", "N", "Al", "N", "Al", "N", "Al", "N", "Al", "N", "Ga", "N", "Ga", "N", "Al", "N", "In", "N", "Al", "N", "Al", "N", "Al", "N", "Al", "N", "Al", "N", "Al", "N", "Al", "N", "Al", "N", "Al", "N", "Al", "N", "Al", "N", "Al", "N", "Al", "N", "Al", "N", "Al", "N", "In", "N", "Al", "N", "Al", "N", "Al", "N", "Al", "N", "Al", "N", "Al", "N", "Al", "N"], "positions_A": [[0.003, 1.792, 1.258], [0.033, 1.81, 3.162], [1.552, 0.899, 3.793], [1.564, 0.885, 0.686], [0.009, 1.792, 6.366], [0.004, 1.791, 8.307], [1.557, 0.898, 8.972], [1.587, 0.915, 5.692], [-1.556, 4.477, 1.295], [-1.558, 4.477, 3.195], [-0.009, 3.578, 3.797], [-0.037, 3.58, 0.671], [-1.554, 4.481, 6.364], [-1.585, 4.463, 8.319], [-0.006, 3.583, 8.971], [-0.003, 3.583, 5.684], [3.098, 1.796, 1.282], [3.066, 1.817, 3.167], [4.65, 0.908, 3.815], [4.639, 0.926, 0.675], [3.093, 1.796, 6.367], [3.095, 1.83, 8.268], [4.644, 0.904, 8.957], [4.617, 0.916, 5.765], [1.557, 4.472, 1.297], [1.555, 4.44, 3.237], [3.108, 3.577, 3.816], [3.14, 3.563, 0.627], [1.553, 4.469, 6.375], [1.582, 4.457, 8.336], [3.106, 3.574, 8.944], [3.104, 3.541, 5.704], [0.004, 1.791, 11.534], [0.035, 1.812, 13.435], [1.57, 0.886, 14.018], [1.552, 0.895, 10.938], [-1.561, 4.472, 11.512], [-1.563, 4.471, 13.411], [-0.006, 3.6, 14.028], [-0.035, 3.561, 10.923], [3.1, 1.803, 11.507], [3.068, 1.827, 13.394], [4.636, 0.895, 14.04], [4.654, 0.937, 10.919], [1.566, 4.468, 11.508], [1.564, 4.433, 13.451], [3.11, 3.58, 14.067], [3.142, 3.558, 10.838], [0.016, 1.798, 16.651], [-0.0, 1.791, 18.756], [1.569, 0.882, 19.193], [1.677, 0.826, 15.896], [-0.002, 1.79, 21.65], [-0.001, 1.79, 23.564], [1.566, 0.886, 24.135], [1.562, 0.886, 21.077], [-1.539, 4.486, 16.588], [-1.546, 4.481, 18.512], [-0.002, 3.605, 19.191], [-0.0, 3.723, 15.902], [-1.56, 4.471, 21.665], [-1.564, 4.468, 23.545], [0.0, 3.598, 24.137], [-0.002, 3.596, 21.076], [3.096, 1.784, 16.603], [3.096, 1.785, 18.52], [4.63, 0.882, 19.185], [4.535, 0.831, 15.969], [3.102, 1.799, 21.662], [3.102, 1.805, 23.543], [4.638, 0.885, 24.137], [4.639, 0.887, 21.072], [1.542, 4.476, 16.597], [1.543, 4.476, 18.517], [3.101, 3.582, 19.122], [3.106, 3.581, 15.993], [1.558, 4.472, 21.662], [1.563, 4.469, 23.543], [3.101, 3.581, 24.179], [3.102, 3.582, 21.022], [0.002, 1.788, 26.743], [0.003, 1.789, 28.847], [1.573, 0.88, 29.286], [1.672, 0.825, 26.005], [-1.54, 4.482, 26.686], [-1.545, 4.481, 28.604], [-0.004, 3.605, 29.28], [0.002, 3.718, 26.009], [3.102, 1.777, 26.689], [3.101, 1.782, 28.608], [4.632, 0.885, 29.283], [4.534, 0.824, 26.01], [1.541, 4.482, 26.693], [1.546, 4.48, 28.616], [3.107, 3.58, 29.215], [3.102, 3.58, 26.097]]}, "run_times": ["r²SCAN+rVV10 relaxation of a strained layer in VASP, 2 runs (32 atoms): 785 to 1,158 s each on 16 vCPUs (AMD EPYC, Intel Xeon).", "r²SCAN and HSE06 levels of a strained layer in VASP, 2 runs (32 atoms): 778 to 1,440 s each on 16 vCPUs (AMD EPYC).", "r²SCAN levels of a strained layer, without and with spin–orbit coupling, in VASP, 2 runs (32 atoms): 345 to 1,133 s each on 16 vCPUs (Intel Xeon).", "r²SCAN relaxation of the superlattice in VASP, 2 runs (96 atoms): 1,058 to 1,981 s each on 60 vCPUs (Intel Xeon)."]}